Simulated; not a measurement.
{"formula": "C16H11ClO2", "space_group": "P-1", "property": "relaxed structure and formation energy", "method": {"name": "r²SCAN+rVV10", "program": "dft", "known_error": "On molecular and organic crystals with hydrogen in our tests, none with a Hubbard U, it put 14 formation energies 0.1 eV per atom below their measured enthalpies, and made volumes 5% too small, on average. Its competing phases and elements may have used any of our builds. Put on one zero, their energies agreed within 0.13 meV per atom in nine of ten, but about one magnetic run in fifty ended in another state."}, "notes": ["The hull is built from a list of measured and predicted phases of these elements, in the same method. Most of those were relaxed by a learned potential and then loosely by DFT, which in a few left the potential's cell as it was.", "The formation energy leaves out zero-point energy, which matters with so much hydrogen.", "The cohesive energy is relative to free atoms, and not to free molecules.", "An organic compound can lie far above the hull and still keep, since its bonds change only over high barriers.", "The groups are judged by their atoms' distances, and leave out bonds to metals.", "A label such as C1 counts that element's sites, in the structure's order.", "The formation energy is relative to graphite, H₂ molecules, O₂ molecules and Cl₂ molecules.", "Our list of phases has no other structure of this formula, so none was compared.", "In a crystal of molecules, the gap in r²SCAN+rVV10 was typically 35 to 45% narrower than by G₀W₀ in our tests."], "values": {"formation_energy_eV_per_atom": -0.13, "energy_above_hull_meV_per_atom": 205, "cohesive_energy_eV_per_atom": 5.33, "band_gap_eV": 2.89, "gap_is_direct": false, "least_direct_gap_eV": 2.92, "density_g_per_cm3": 1.54, "volume_Å3_per_atom": 9.75, "magnetic_order": "none", "covalent_groups_of_non_metals_per_formula_unit": {"C16H11ClO2": 1}, "dimensions_of_bonding": 0, "is_polar": false, "nearest_neighbours_Å": {"C–H": 1.08, "C–O": 1.21, "C–C": 1.34, "C–Cl": 1.75}, "neighbours": {"C1": "2 O at 1.21 and 1.37 Å and 1 C at 1.45 Å", "C2, C3, C5, C6, C7, C9, C12, C14 and C16": "1 H at 1.08 to 1.09 Å and 2 C at 1.34 to 1.43 Å (C–C–C 120 to 122°)", "C4, C10 and C13": "3 C at 1.39 to 1.51 Å", "C8": "2 C at 1.39 Å (122° apart) and 1 Cl at 1.75 Å", "C11": "2 C at 1.34 and 1.49 Å and 1 O at 1.37 Å", "C15": "2 H at 1.09 Å (107° apart) and 2 C at 1.49 and 1.51 Å (C–C–C 113°)", "H1, H2, H3, H4, H5, H6, H7, H8, H9, H10 and H11": "1 C at 1.08 to 1.09 Å", "O1": "2 C at 1.37 Å (123° apart)", "O2": "1 C at 1.21 Å", "Cl": "1 C at 1.75 Å"}, "lowest_mixture_of_other_formulas": [{"formula": "C", "share_of_atoms": 0.483}, {"formula": "CH4", "space_group": "I-43m", "share_of_atoms": 0.25, "formation_energy_eV_per_atom": -0.258, "structure_is_from": "the Materials Project"}, {"formula": "(H3O)Cl·2H2O", "space_group": "Cc", "share_of_atoms": 0.183, "formation_energy_eV_per_atom": -1.036, "structure_is_from": "the Materials Project"}, {"formula": "(H3O)Cl", "space_group": "R3m", "share_of_atoms": 0.083, "formation_energy_eV_per_atom": -0.969, "structure_is_from": "the Materials Project"}], "energy_above_that_mixture_meV_per_atom": 205}, "structure": {"cell": {"a": 7.073, "b": 7.921, "c": 10.58, "alpha": 85.27, "beta": 81.97, "gamma": 89.75}, "sites": [["C", "2i", 0.0084, 0.331, 0.4412], ["C", "2i", 0.0187, 0.1271, 0.6291], ["C", "2i", 0.0708, 0.9868, 0.2754], ["C", "2i", 0.0872, 0.7863, 0.4575], ["C", "2i", 0.1943, 0.6086, 0.1121], ["C", "2i", 0.2054, 0.4413, 0.0824], ["C", "2i", 0.2422, 0.7379, 0.0162], ["C", "2i", 0.2655, 0.4049, 0.9569], ["C", "2i", 0.2677, 0.0152, 0.2663], ["C", "2i", 0.2859, 0.813, 0.448], ["C", "2i", 0.2974, 0.6081, 0.627], ["C", "2i", 0.3013, 0.6989, 0.8915], ["C", "2i", 0.3153, 0.5317, 0.8586], ["C", "2i", 0.3738, 0.9299, 0.351], ["C", "2i", 0.3843, 0.4953, 0.7221], ["C", "2i", 0.3899, 0.7185, 0.5362], ["H", "2i", -0.0101, 0.053, 0.207], ["H", "2i", 0.1709, 0.1514, 0.6194], ["H", "2i", 0.1464, 0.6362, 0.21], ["H", "2i", 0.1658, 0.3402, 0.1564], ["H", "2i", 0.2332, 0.8687, 0.0388], ["H", "2i", 0.3381, 0.7997, 0.8161], ["H", "2i", 0.338, 0.1038, 0.1909], ["H", "2i", 0.3498, 0.3641, 0.7088], ["H", "2i", 0.4566, 0.2693, 0.4697], ["H", "2i", 0.4604, 0.4907, 0.2986], ["H", "2i", 0.5263, 0.9522, 0.3431], ["O", "2i", 0.1036, 0.5875, 0.6406], ["O", "2i", 0.1779, 0.3646, 0.4213], ["Cl", "2i", 0.2759, 0.1918, 0.925]], "relaxed_in": "r²SCAN+rVV10", "before_relaxation": {"source": "a measured one from the Crystallography Open Database", "space_group": "P-1", "cell": {"a": 7.224, "b": 8.175, "c": 10.796, "alpha": 83.98, "beta": 82.09, "gamma": 89.51}, "sites": [["C", "2i", 0.0097, 0.3251, 0.4441], ["C", "2i", 0.0131, 0.1232, 0.6317], ["C", "2i", 0.0775, 0.9849, 0.2743], ["C", "2i", 0.0877, 0.7888, 0.455], ["C", "2i", 0.2029, 0.6109, 0.1022], ["C", "2i", 0.2132, 0.45, 0.0764], ["C", "2i", 0.244, 0.735, 0.0056], ["C", "2i", 0.2658, 0.4138, 0.954], ["C", "2i", 0.2682, 0.0086, 0.2652], ["C", "2i", 0.2811, 0.8113, 0.4459], ["C", "2i", 0.289, 0.6107, 0.6249], ["C", "2i", 0.2956, 0.6972, 0.884], ["C", "2i", 0.3085, 0.5354, 0.8547], ["C", "2i", 0.3697, 0.9232, 0.3495], ["C", "2i", 0.3711, 0.498, 0.7204], ["C", "2i", 0.3803, 0.7158, 0.5355], ["H", "2i", 0.0104, 0.0425, 0.2164], ["H", "2i", 0.1417, 0.138, 0.6254], ["H", "2i", 0.1684, 0.6361, 0.1842], ["H", "2i", 0.1851, 0.3655, 0.1409], ["H", "2i", 0.2369, 0.8443, 0.0224], ["H", "2i", 0.3225, 0.7822, 0.8199], ["H", "2i", 0.3286, 0.0828, 0.2016], ["H", "2i", 0.3361, 0.3857, 0.7123], ["H", "2i", 0.4909, 0.2721, 0.4693], ["H", "2i", 0.4937, 0.494, 0.2967], ["H", "2i", 0.498, 0.94, 0.3424], ["O", "2i", 0.0972, 0.5925, 0.6377], ["O", "2i", 0.1751, 0.3543, 0.4256], ["Cl", "2i", 0.2764, 0.2066, 0.927]]}}, "measured": ["Measured at an unlisted temperature: a = 7.224 Å, b = 8.175 Å, c = 10.796 Å, α = 83.98°, β = 82.09° and γ = 89.51° (Acta Crystallographica E, 2006; COD 2209638). The relaxed volume is 6.9% smaller. In the measured cell, the relaxed fractional coordinates put every atom but H within 0.13 Å of its measured place, and every H within 0.31 Å. A measured place of H is often rough, above all where it was found with X-rays, which hardly see H and put it too near the atom that it is bonded to."], "notes_on_the_results": {"notes": ["DFT reaches this structure both by itself and after a learned potential has taken the relaxation's first steps. No distortion of lower symmetry was looked for, except any that an order of spins or orbitals brings, so the crystal may be unstable against one.", "Its volume ends 7% smaller than in the measured structure from which it began. The calculation leaves out thermal and zero-point expansion.", "The strongest bonds, judged by their lengths, form separate C₁₆H₁₁O₂Cl groups, and the shortest contact between those is H–O at 2.22 Å. Between atoms other than H it is O–O at 3.02 Å.", "No moments survive from a start with parallel spins.", "The band gap is indirect, from the zone-boundary point k = (0, 0.5, 0) to the zone-boundary point k = (0.5, 0, 0). The least direct gap lies at the zone-boundary point k = (0.5, 0, 0). Here k is in the reciprocal axes of the conventional cell."]}, "run_times": {"relaxation_and_ground_state": ["The learned potential PET-MAD, first guess at the structure, which DFT may not use (60 atoms): 39 s on 4 vCPUs (AMD EPYC).", "r²SCAN+rVV10 single point, 2 runs (60 atoms, 18 k-points, spin-polarised): 13 to 15 s each on 16 vCPUs (AMD EPYC).", "r²SCAN+rVV10 relaxation, 4 runs (60 atoms): from 10 s (18 k-points, 2 steps) to 37 s (18 k-points, 14 steps) on 16 vCPUs (AMD EPYC), summing to 91 s.", "r²SCAN+rVV10 single point with band energies, 2 runs (60 atoms, 18 k-points): 12 s (bands at 31 k-points) and 24 s (bands at 81 k-points) on 16 vCPUs (AMD EPYC).", "Together these used 44 vCPU-minutes."]}}